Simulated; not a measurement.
{"formula": "Bi2MgRuO6", "space_group": "P2_1/c", "property": "magnetic ordering temperature, exchange couplings and magnons", "method": {"name": "r²SCAN fit to collinear orders' energies, with a classical Monte Carlo", "program": "The DFT code and UppASD 6.0.2", "known_error": "On insulators in our tests, it came within a quarter of the measured ordering temperature for 8 of 17, and was mostly too high."}, "notes": ["The couplings are from the energies of collinear orders, with the relaxed crystal held. 17 runs were made, in cells of up to 40 atoms. The k-meshes have 36 to 72 points.", "The magnons are from linear spin-wave theory without anisotropy.", "The Curie–Weiss temperature is much rougher than an ordering temperature, and can have the wrong sign where couplings compete.", "A coupling's neighbours are the number of such pairs that an atom of its first site has, on average.", "With the same couplings, quantum spins S would have mean-field and Curie–Weiss temperatures (S + 1)/S times as large as these classical ones.", "The values leave out spin–orbit coupling.", "The remaining notes are on the crystal's structure and ground state.", "The magnetic orders were compared without spin–orbit coupling, which is strong on Ru, and can change which is lowest.", "r²SCAN can choose the wrong magnetic order, or give one to a crystal that really has none."], "caution": "Some of these results are doubtful; see the notes after them.", "structure": {"cell": {"a": 5.468, "b": 5.739, "c": 9.504, "beta": 123.51}, "sites": [["Bi", "4e", 0.2276, 0.0661, 0.7281], ["Mg", "2a", 0, 0, 0], ["Ru", "2d", 0.5, 0, 0.5], ["O", "4e", 0.1582, 0.0337, 0.2541], ["O", "4e", 0.1995, 0.6807, 0.0216], ["O", "4e", 0.3568, 0.223, 0.0517]], "relaxed_in": "r²SCAN", "starting_structure": "a calculated one from the Alexandria database"}, "values": {"neel_temperature_K": 41, "mean_field_temperature_K": 58, "curie_weiss_temperature_K": -32, "model_keeps_the_order": true, "magnon_bandwidth_meV": 23, "fastest_magnon_speed_km_per_s": 8.6, "slowest_magnon_speed_km_per_s": 3.7, "mean_spins_with_what_they_induce_μB": {"Ru": 2.0}, "chief_couplings": [{"pair": "Ru–Ru", "distance_Å": 5.47, "neighbours": 2, "spins": "opposed", "J_meV": -0.37}, {"pair": "Ru–Ru", "distance_Å": 5.55, "neighbours": 4, "spins": "opposed", "J_meV": -2.71}, {"pair": "Ru–Ru", "distance_Å": 5.66, "neighbours": 4, "spins": "parallel", "J_meV": 1.48}, {"pair": "Ru–Ru", "distance_Å": 5.74, "neighbours": 2, "spins": "parallel", "J_meV": -1.3}]}, "ground_state": {"method": "r²SCAN", "program": "dft", "energy_above_hull_meV_per_atom": 24, "magnetic_order": "antiferromagnetic"}, "notes_on_the_results": {"notes": ["They are fitted to E = −Σ J e·e over pairs of unit vectors, so a positive J favours parallel spins. There are 6 couplings, out to 7.9 Å, which take in those of longer bonds. Of the couplings, 2 are too small to tell from none, and taken as none. The fit has no separate term for one bond within that reach, at 7.93 Å, so its coupling is either missing or taken in by others. The fit misses the energies by 0.22 meV per spin, where those energies span 17 meV per spin. So large a misfit could hide weak couplings that matter, so the results are rough.", "All of one atom's couplings add up to: Ru +14.9 meV. In such a sum each counts as positive where it favours this order. In the model, parallel spins lie 12 meV per spin above this order, with the structure held.", "In the model this order is stable against every small turn, so no spiral, canting or other order lies lower.", "The remaining notes are on the crystal's structure and ground state.", "One compound that might be among its lowest competing phases, Bi₁₅Ru₁₆O₅₅ (from the Materials Project, space group Cm, with 172 atoms in its primitive cell), went uncalculated, so the energy above the hull may be too low.", "The ground state's band edges weren't searched for again with spin–orbit coupling, so its gap with that may be too wide.", "Without a U, the gap in r²SCAN of a compound with moments on an open d shell can be several times too narrow."]}, "run_times": {"this_property": ["r²SCAN single point, 17 runs (spin-polarised): from 10 s (20 atoms, 72 k-points) to 38 s (40 atoms, 48 k-points) on 16 vCPUs (AMD EPYC), summing to 6.4 min.", "UppASD, classical Heisenberg Monte Carlo temperature scan with the model's ground state and spin waves (4 spins and 24 couplings per cell, supercells of some thousands of spins): 26 s on 16 vCPUs (AMD EPYC).", "Together these used 1.8 vCPU-hours."]}}